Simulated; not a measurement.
{"formula": "Fe2(SeO4)3", "space_group": "R-3", "property": "lattice thermal conductivity", "of": {"temperature_K": 300}, "method": {"name": "the phonons' Boltzmann equation with three-phonon, four-phonon and isotope scattering but none by spins, and wave-like tunnelling between branches, on forces from r²SCAN+U", "program": "The DFT code, phono3py 4.13 and FourPhonon 1.3, with our own scripts for the force constants", "known_error": "In our test of r²SCAN near 300 K on 7 crystals with such strongly damped phonons, it was typically a factor of 1.4 from the measured value, and mostly too low. None of those was a metal or a magnet, or held hydrogen."}, "notes": ["The crystal is taken as perfectly ordered, and any mixing of its elements on one kind of site, as in a solid solution, would usually lower the conductivity, and greatly if their masses differ widely.", "The conductivity is a mean over directions, for the perfect lattice as it is at 0 K, whether or not that survives to this temperature.", "The force constants were fitted to the forces in 48 randomly displaced supercells, with Born charges found by perturbation theory with PBEsol+U, on the crystal as relaxed in that, with a U of 3.5 eV on Fe.", "The forces are those of the ferrimagnetic state that was calculated, at 0 K. Heat that the spins carry is left out, and so is their scattering of phonons. That scattering would lower the lattice's part, above all where the spins are disordered. In our test at 300 K, MnF₂, MnO and MnTe, and NiO and Fe₂O₃ with a U, came out at 0.7 to 1.4 times their measured conductivities, but Cr₂O₃ at 3.4 times.", "The strongest bonds set the cubic forces' share, which says little of a loosely held atom.", "The carriers' medians are weighted by the heat that each mode carries, and that of the free path needn't be the product of the other two. These medians follow whichever modes still carry the heat, so more scattering can raise them.", "Branches are counted from the lowest at each wavevector.", "The phonons' mesh has 225 wavevectors, and a listed mode's share of the heat is that of all its equivalent wavevectors together. The modes nearest Γ also stand for the longer waves that the mesh misses, so their shares, and those of the lowest frequencies, depend on the mesh. The four-phonon rates are sampled at random, so the lifetime and share of a mode that is scattered mostly that way can be far off.", "Tunnelling between branches is in the conductivity, and is left out of the shares of the heat and of the medians.", "An element's sites are numbered in the order in which the structure lists them.", "The heat capacity and the diffusivity too are the vibrations' alone.", "Wavevectors q are in the reciprocal axes of the conventional cell.", "The remaining notes are on the crystal's structure and ground state.", "In our tests on oxides, the gap in r²SCAN with a U missed measured ones by 0.5 eV on average, and was about as often too wide as too narrow.", "r²SCAN+U can choose the wrong magnetic order, or give one to a crystal that really has none."], "caution": "Some of these results are doubtful; see the notes after them.", "structure": {"cell": {"a": 8.526, "c": 23.195}, "sites": [["Fe", "6c", 0, 0, 0.1434], ["Fe", "6c", 0, 0, 0.35], ["Se", "18f", 0.0033, 0.2891, 0.7488], ["O", "18f", 0.0138, 0.8092, 0.1888], ["O", "18f", 0.0421, 0.2004, 0.0884], ["O", "18f", 0.0941, 0.2244, 0.3977], ["O", "18f", 0.0976, 0.2209, 0.7003]], "relaxed_in": "r²SCAN+U (U = 2.5 eV on Fe)", "starting_structure": "a guess, made by putting other elements into another crystal's structure, and relaxing or resizing it with learned potentials"}, "values": {"conductivity_W_per_m_K": 1.3, "conductivity_by_axis_W_per_m_K": {"a": 1.3, "b": 1.3, "c": 1.2}, "isotopically_pure_conductivity_W_per_m_K": 1.3, "conductivity_in_100_nm_grains_W_per_m_K": 1.2, "conductivity_by_axis_within_one_100_nm_grain_W_per_m_K": {"a": 1.2, "b": 1.2, "c": 1.1}, "frequency_below_which_heat_is_carried_in_100_nm_grains_cm-1": {"50%": 58, "90%": 216}, "percent_of_heat_by_the_lowest_three_branches_in_100_nm_grains": 51, "lattice_thermal_diffusivity_mm2_per_s": 0.6, "isochoric_heat_capacity_MJ_per_m3_K": 2.1, "heat_carriers": {"median_free_path_nm": 5.6, "median_speed_km_per_s": 2.1, "median_lifetime_ps": 2.7, "percent_of_heat_capacity_that_carries_half_the_heat": 0.79}, "frequency_below_which_heat_is_carried_cm-1": {"50%": 48, "90%": 204}, "percent_of_heat_by_frequency_cm-1": {"0 to 50": 53, "50 to 100": 15, "100 to 150": 14, "150 to 200": 8, "200 to 250": 4, "250 to 300": 3, "over 300": 4}, "percent_of_heat_by_branch": {"1": 15, "2": 25, "3": 17, "4": 2, "5": 2, "6": 2, "7 to 102": 38}, "modes_that_carry_the_most_heat": [{"branch": 2, "at": "q = (1/5, 0, 0)", "equivalent_wavevectors": 6, "frequency_cm-1": 28, "speed_km_per_s": 3.0, "lifetime_ps": 13, "percent_of_heat": 7.6}, {"branch": 3, "at": "q = (1/5, 0, 0)", "equivalent_wavevectors": 6, "frequency_cm-1": 42, "speed_km_per_s": 4.3, "lifetime_ps": 4.5, "percent_of_heat": 5.4}, {"branch": 3, "at": "q = (0, 0, 1/3)", "equivalent_wavevectors": 2, "frequency_cm-1": 22, "speed_km_per_s": 4.4, "lifetime_ps": 27, "percent_of_heat": 5.4}, {"branch": 2, "at": "q = (1/5, 0, 1/3)", "equivalent_wavevectors": 6, "frequency_cm-1": 31, "speed_km_per_s": 3.0, "lifetime_ps": 11, "percent_of_heat": 5.2}, {"branch": 1, "at": "q = (0, 1/5, 1/3)", "equivalent_wavevectors": 6, "frequency_cm-1": 25, "speed_km_per_s": 2.5, "lifetime_ps": 12, "percent_of_heat": 4.0}, {"branch": 2, "at": "q = (0, 1/5, 1/3)", "equivalent_wavevectors": 6, "frequency_cm-1": 28, "speed_km_per_s": 2.7, "lifetime_ps": 9.9, "percent_of_heat": 3.8}, {"branch": 1, "at": "q = (1/5, 0, 0)", "equivalent_wavevectors": 6, "frequency_cm-1": 25, "speed_km_per_s": 2.8, "lifetime_ps": 5.2, "percent_of_heat": 2.6}, {"branch": 3, "at": "q = (0, 1/5, 1/3)", "equivalent_wavevectors": 6, "frequency_cm-1": 48, "speed_km_per_s": 3.8, "lifetime_ps": 3.3, "percent_of_heat": 2.5}], "heat_capacity_weighted_anharmonic_linewidth_percent_of_frequency": 4.3, "cubic_forces_at_classical_thermal_displacements_percent_of_harmonic": 16, "four_phonon_percent_of_heat_carrying_phonons_scattering": 37, "tunnelling_percent_of_conductivity": 43}, "ground_state": {"method": "r²SCAN+U", "program": "dft", "energy_above_hull_meV_per_atom": 0, "magnetic_order": "ferrimagnetic"}, "notes_on_the_results": {"notes": ["The conductivity would be 47% higher without four-phonon scattering, and 1% higher in the relaxation-time approximation.", "Our own correction for the longest sound waves, which phono3py's mesh samples poorly, gives 8% of the conductivity.", "The grains' walls are taken to scatter every phonon. The conductivity in grains includes 0.55 W/(m K) of tunnelling, which was calculated again with the walls' scattering added to the modes' widths. The values by axis within one grain include tunnelling.", "Tunnelling isn't calculated again for the mean values without four-phonon scattering and with one isotope of each element, but is held at 0.55 W/(m K).", "By the fitted force constants, the lowest optical mode at Γ is 68 cm⁻¹, with 69% of its kinetic energy on O (25% on O4 and 20% on O1) and 30% on Se; and the lowest mode of the waves that double the cell, at q = (0, 0, 3/2), is 39 cm⁻¹, with 68% of its kinetic energy on O (43% on O1 and 13% on O2) and 22% on Se. Under 40 cm⁻¹ the fit can be off by tens of cm⁻¹, and can hide a weak instability. A mode can be low because its atoms are heavy, so these shares needn't show which atom is held most loosely.", "At 300 K its phonons are strongly damped. Heat then also shifts their frequencies, which is left out, and can change the value by a third or more.", "A separate calculation of its harmonic spectrum, by frozen waves, found no imaginary mode at its own wavevectors.", "The remaining notes are on the crystal's structure and ground state.", "Its opposed Fe moments are equal, as in an antiferromagnet, and it counts as ferrimagnetic only because no symmetry relates their sites."]}, "run_times": {"this_property": ["Drawing of randomly displaced supercells: 3 s on 4 vCPUs (AMD EPYC).", "r²SCAN+U single point, 52 runs (spin-polarised): from 13 s (102 atoms, 2 k-points) to 2.6 min (170 atoms, 4 k-points) on 16 vCPUs, summing to 52 min.", "PBEsol+U single point (34 atoms, 25 k-points, spin-polarised): 33 s on 4 vCPUs (Intel Xeon).", "PBEsol+U single point (34 atoms, 98 k-points, spin-polarised): 34 s on 16 vCPUs (Intel Xeon).", "PBEsol+U relaxation (34 atoms, 25 k-points, spin-polarised, 6 steps): 11 s on 16 vCPUs (AMD EPYC).", "PBEsol+U single point with band energies, 3 runs (34 atoms, 98 k-points, spin-polarised): from 35 s (bands at 46 k-points) to 81 s (bands at 52 k-points) on 16 vCPUs, summing to 2.8 min.", "PBEsol+U DFPT permittivity and Born charges with their ground state (34 atoms, 50 k-points, further k-points of its own for the field's response, spin-polarised): 70 s on 16 vCPUs (AMD EPYC).", "phono3py and FourPhonon, phonon Boltzmann transport with three-phonon scattering and randomly sampled four-phonon processes, after a fit of force constants to given forces (34 atoms, 225 three-phonon q-points): 7.6 min on 16 vCPUs (Intel Xeon).", "Together these used 17 vCPU-hours."]}}